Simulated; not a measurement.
{"formula": "Sc3FeSn3", "space_group": "C2/m", "property": "electric field gradients and quadrupole couplings", "method": {"name": "r²SCAN", "program": "dft", "known_error": "In our tests on 74 crystals, none a known magnet or with a U, 83 quadrupole couplings lay typically 10% from the measured ones, but small ones can be far off, and in four salts with nearly degenerate d orbitals Fe's Mössbauer splittings were mostly 1.6 to 3 times too large."}, "notes": ["The gradients are for atoms at rest. Vzz is the tensor's principal value of largest size. A coupling is the size of eQVzz/h, for the isotope's tabulated quadrupole moment Q (Stone, IAEA, INDC(NDS)-0833, 2021). A site's number counts its element's sites in the structure's order.", "Spin–orbit coupling is left out, which can move the gradients at and beside Sn. In our tests it moved some heavy elements' by next to nothing, and Bi's in Bi₂Se₃ by over half.", "The gradients are those of the magnetic state, whose order, uneven filling of the orbitals or slight distortion can give a site a gradient or an asymmetry that the structure's symmetry forbids. Where it makes a site's atoms differ, the largest is given. An NQR line leaves out the hyperfine field of that order, which would split it.", "The remaining notes are on the crystal's structure and ground state.", "r²SCAN puts the magnetic metals Cr, Fe and Co too low in energy beside many of their compounds, so one that has been made can seem unstable, most of all where that element is among its competing phases.", "r²SCAN can give a metal moments that are too large, or that the real one lacks, and can choose the wrong order."], "caution": "Some of these results are doubtful; see the notes after them.", "values": {"sites": {"Sc1": {"Vzz_1e21_V_per_m2": 1.32, "asymmetry": 0.47, "Vzz_axis": "at 80° to its shortest bond (to Fe)", "isotope": "45Sc", "quadrupole_coupling_size_MHz": 7.01, "highest_NQR_line_MHz": 1.47}, "Sc2": {"Vzz_1e21_V_per_m2": 0.7, "asymmetry": 0.42, "Vzz_axis": "along b", "isotope": "45Sc", "quadrupole_coupling_size_MHz": 3.75, "highest_NQR_line_MHz": 0.788}, "Sc3": {"Vzz_1e21_V_per_m2": -1.08, "asymmetry": 0.7, "Vzz_axis": "towards a neighbouring Sn", "isotope": "45Sc", "quadrupole_coupling_size_MHz": 5.73, "highest_NQR_line_MHz": 1.16}, "Fe": {"Vzz_1e21_V_per_m2": 2.04, "asymmetry": 0.27}, "Sn1": {"Vzz_1e21_V_per_m2": 13.0, "asymmetry": 0.39}, "Sn2": {"Vzz_1e21_V_per_m2": -11.3, "asymmetry": 0.92}, "Sn3": {"Vzz_1e21_V_per_m2": 15.3, "asymmetry": 0.12}}}, "structure": {"cell": {"a": 10.774, "b": 4.285, "c": 14.131, "beta": 108.95}, "sites": [["Sc", "4i", 0.0396, 0, 0.3865], ["Sc", "4i", 0.087, 0, 0.9177], ["Sc", "4i", 0.2379, 0, 0.2248], ["Fe", "4i", 0.2721, 0, 0.595], ["Sn", "4i", 0.3619, 0, 0.4429], ["Sn", "4i", 0.3606, 0, 0.927], ["Sn", "4i", 0.4725, 0, 0.762]], "relaxed_in": "r²SCAN", "starting_structure": "a guess, made by putting other elements into a known structure and scaling its cell"}, "ground_state": {"method": "r²SCAN", "program": "dft", "energy_above_hull_meV_per_atom": 109, "magnetic_order": "antiferromagnetic", "kind_of_order_is_decided_in_this_method": false}, "notes_on_the_results": {"notes": ["At Fe, Sn1, Sn2 and Sn3, a coarser mesh of k-points may change the gradient by up to a quarter, or by 0.04 × 10²¹ V/m² where it is small.", "Where the asymmetry is near 1, Vzz's sign and axis say little.", "The remaining notes are on the crystal's structure and ground state.", "The magnetic order is undecided, since the lowest states are too close to rank with confidence."]}, "run_times": {"this_property": ["r²SCAN single point with electric field gradients, 2 runs (28 atoms, spin-polarised): 10 min (105 k-points) and 14 min (162 k-points) on 16 vCPUs (Intel Xeon)."]}}